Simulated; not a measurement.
{"formula": "AuGa4S7", "space_group": "Pmn2_1", "property": "Mössbauer parameters", "of": {"nucleus": "197Au"}, "method": {"name": "r²SCAN+rVV10", "program": "dft", "known_error": "Those of linear gold(I) were 11 to 38% too small, and those of square-planar gold(III) up to 1.9 mm/s off, most of all where the measured one is near zero. These runs use the DFT code's usual PAW data, as the ground state did."}, "notes": ["The hyperfine field rests on the calculated magnetic order, leaves out its orbital and dipolar parts, which can be as large, and isn't given as a value. It has hardly been tested at this nucleus, and may be several times off.", "Spin–orbit coupling is left out, which can move the gradients at and beside Au. In our tests it moved some heavy elements' by next to nothing, and Bi's in Bi₂Se₃ by over half.", "The gradients are those of the magnetic state, whose order, uneven filling of the orbitals or slight distortion can give a site a gradient or an asymmetry that the structure's symmetry forbids.", "Where the asymmetry is near 1, the signs and Vzz's axis say little.", "The remaining notes are on the crystal's structure and ground state.", "r²SCAN+rVV10 can choose the wrong magnetic order, or give one to a crystal that really has none."], "caution": "The crystal's structure or ground state is in some doubt; see the notes after the results.", "values": {"sites": {"Au": {"isomer_shift_mm_per_s": null, "quadrupole_splitting_mm_per_s": -3.84, "Vzz_1e21_V_per_m2": -32.1, "asymmetry": 0.9, "Vzz_axis": "along b (towards a neighbouring S)", "contact_hyperfine_field_T": null}}}, "structure": {"cell": {"a": 14.37, "b": 6.581, "c": 6.122}, "sites": [["Au", "2a", 0, 0.1443, 0], ["Ga", "4b", 0.1284, 0.6692, 0.1243], ["Ga", "4b", 0.2453, 0.8288, 0.6], ["S", "2a", 0, 0.7921, 0.9485], ["S", "4b", 0.119, 0.6658, 0.4853], ["S", "4b", 0.1334, 0.3538, 0.9606], ["S", "4b", 0.244, 0.1607, 0.4784]], "relaxed_in": "r²SCAN+rVV10", "starting_structure": "a calculated one from the Alexandria database"}, "ground_state": {"method": "r²SCAN+rVV10", "program": "dft", "energy_above_hull_meV_per_atom": 133, "magnetic_order": "antiferromagnetic"}, "notes_on_the_results": {"notes": ["The parameters are for atoms at rest. Velocities are for the γ ray of 77.3 keV. The splitting has the sign of eQVzz, for the ground level's tabulated quadrupole moment Q of +547 mb (Stone, IAEA, INDC(NDS)-0833, 2021).", "At Au the isomer shift comes out as +0.51 mm/s.", "At Au the calculation gives a contact hyperfine field of size 38.3 T.", "By Löwdin's projections in the DFT code, Au's d orbitals hold 9.59 electrons, and dxy + dx²−y² − (dxz + dyz)/2 − dz² is +0.15, with z along the axis of Vzz. These counts move charge from anions to cations, so they compare only between sites with like neighbours, and to about 0.03 electron. A positive imbalance makes Vzz more positive, but uneven p orbitals, which aren't counted, often outweigh it.", "The isomer shift is against a source in Pt, from the density at the nucleus by a straight line that is fitted to the measured shifts of 12 sites. It misses those by nearly a fifth of their range, so the shift isn't given as a value.", "The remaining notes are on the crystal's structure and ground state.", "The ground state's band edges weren't searched for again with spin–orbit coupling, so its gap with that may be too wide.", "In r²SCAN+rVV10, a gap as narrow as this crystal's is often half the real one, or less."]}, "run_times": {"this_property": ["r²SCAN+rVV10 single point with electric field gradients (48 atoms, 84 k-points, spin-polarised): 4.0 min on 16 vCPUs (Intel Xeon).", "r²SCAN+rVV10 single point (48 atoms, 84 k-points, spin-polarised): 7.2 min on 16 vCPUs (AMD EPYC).", "Together these used 3.0 vCPU-hours."]}}